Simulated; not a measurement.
{"formula": "Hf3MnRu4", "space_group": "P4/mmm", "property": "relaxed structure and formation energy", "method": {"name": "r²SCAN", "program": "dft", "known_error": "On magnetic metals in our tests, it missed measured formation enthalpies by 0.08 eV per atom and volumes by 2% on average. Its competing phases and elements may have used any of our builds. Put on one zero, their energies agreed within 0.13 meV per atom in nine of ten, but about one magnetic run in fifty ended in another state."}, "notes": ["A learned potential took the relaxation's first steps, and DFT finished it. No distortion of lower symmetry was looked for, except any that an order of spins or orbitals brings, so the crystal may be unstable against one.", "The values with spin–orbit coupling rest on a further run, with no atom moved and the spins started along c. All the others leave it out.", "The hull is built from a list of measured and predicted phases of these elements, in the same method. Most of those were relaxed by a learned potential and then loosely by DFT, which in a few left the potential's cell as it was.", "In our tests the cohesive energies of 22 transition metals missed by 0.4 eV per atom on average, and a compound carries its elements' errors in proportion.", "The states at the Fermi level are averaged over about 0.1 eV.", "A label such as Hf1 counts that element's sites, in the structure's order.", "The formation energy is relative to hcp Hf, antiferromagnetic δ-Mn (lower in r²SCAN than its usual form) and hcp Ru.", "Our list of phases has no other structure of this formula, so none was compared.", "A non-collinear magnetic order, of which none was calculated, may be lower.", "r²SCAN can give a metal moments that are too large, or that the real one lacks, and can choose the wrong order."], "values": {"formation_energy_eV_per_atom": -0.652, "energy_above_hull_meV_per_atom": 27, "cohesive_energy_eV_per_atom": 6.59, "band_gap_eV": 0.0, "states_at_fermi_level_per_eV_per_atom": 0.44, "unenhanced_sommerfeld_coefficient_mJ_per_K2_per_mol_of_atoms": 1.03, "density_g_per_cm3": 12.8, "volume_Å3_per_atom": 16.12, "magnetic_order": "antiferromagnetic", "kind_of_order_is_decided_in_this_method": true, "net_moment_μB_per_formula_unit": 0.0, "formation_energy_with_spin_orbit_eV_per_atom": -0.659, "band_gap_with_spin_orbit_eV": 0.0, "states_at_fermi_level_with_spin_orbit_per_eV_per_atom": 0.44, "dimensions_of_bonding": 3, "is_polar": false, "nearest_neighbours_Å": {"Mn–Ru": 2.7, "Hf–Ru": 2.74}, "neighbours": {"Hf1": "8 Ru at 2.78 Å and 6 Hf (4 at 3.21 and 2 at 3.27 Å)", "Hf2": "8 Ru (4 at 2.74 and 4 at 2.82 Å), 1 Mn at 3.00 Å and 5 Hf (4 at 3.21 and 1 at 3.27 Å)", "Mn": "8 Ru at 2.70 Å and 2 Hf at 3.00 Å", "Ru1": "8 Hf (4 at 2.78 and 4 at 2.82 Å) and 6 Ru (2 at 3.20 and 4 at 3.21 Å)", "Ru2": "4 Mn at 2.70 Å, 4 Hf at 2.74 Å and 6 Ru (1 at 2.94, 1 at 3.20 and 4 at 3.21 Å)"}, "shortest_distances_of_other_pairs_Å": {"Mn–Mn": 3.21}, "lowest_mixture_of_other_formulas": [{"formula": "HfRu", "space_group": "Pm-3m", "share_of_atoms": 0.75, "formation_energy_eV_per_atom": -0.864, "structure_is_from": "the Materials Project"}, {"formula": "MnRu", "space_group": "Pm-3m", "share_of_atoms": 0.25, "formation_energy_eV_per_atom": -0.122, "structure_is_by_analogy": true}], "energy_above_that_mixture_meV_per_atom": 27}, "structure": {"cell": {"a": 3.206, "c": 12.548}, "sites": [["Hf", "1a", 0, 0, 0], ["Hf", "2g", 0, 0, 0.2607], ["Mn", "1b", 0, 0, 0.5], ["Ru", "2h", 0.5, 0.5, 0.1277], ["Ru", "2h", 0.5, 0.5, 0.3829]], "relaxed_in": "r²SCAN", "before_relaxation": {"source": "a calculated one from the Alexandria database", "space_group": "P4/mmm", "cell": {"a": 3.216, "c": 12.598}, "sites": [["Hf", "1a", 0, 0, 0], ["Hf", "2g", 0, 0, 0.2613], ["Mn", "1b", 0, 0, 0.5], ["Ru", "2h", 0.5, 0.5, 0.1282], ["Ru", "2h", 0.5, 0.5, 0.3848]]}}, "run_times": {"relaxation_and_ground_state": ["The learned potential PET-OMat, first guess at the structure, which DFT may not use (8 atoms): 8 s on 4 vCPUs (AMD EPYC).", "r²SCAN single point, 7 runs (spin-polarised): from 12 s (8 atoms, 72 k-points) to 37 s (16 atoms, 162 k-points, light settings) on 4 vCPUs (AMD EPYC), summing to 2.7 min.", "r²SCAN single point, 8 runs (spin-polarised): from 13 s (16 atoms, 196 k-points, light settings) to 80 s (32 atoms, 168 k-points) on 16 vCPUs (AMD EPYC), summing to 4.6 min.", "r²SCAN relaxation, 4 runs (spin-polarised): from 18 s (8 atoms, 288 k-points, 6 steps) to 2.5 min (32 atoms, 168 k-points, 4 steps) on 16 vCPUs (AMD EPYC), summing to 5.0 min.", "r²SCAN single point with band energies (32 atoms, 168 k-points, bands at 102 k-points, spin-polarised): 2.9 min on 16 vCPUs (AMD EPYC).", "r²SCAN single point with density of states (32 atoms, 48 k-points, 384-point k-mesh for the density of states, spin-polarised): 85 s on 16 vCPUs (AMD EPYC).", "r²SCAN+SOC single point with density of states (32 atoms, 48 k-points, 384-point k-mesh for the density of states): 4.3 min on 16 vCPUs (AMD EPYC).", "Together these used 5.0 vCPU-hours."]}}